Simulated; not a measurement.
{"formula": "CsNa2Cd2F7", "space_group": "I4/mmm", "property": "Bader charges", "method": {"name": "r²SCAN, with Bader's analysis of the density", "program": "our DFT code", "known_error": "In our tests on over 100 crystals, our DFT code's and VASP's mean charges of an element differed by 0.01 e in the median, and by about 0.3 e at most, in perchlorates, where our DFT code's match a calculation with all the electrons."}, "notes": ["A Bader charge is not an oxidation state: in a salt it's usually smaller, and in an alloy it also counts how the atoms share the space.", "Our own script averages the atoms' charges, and gives any maximum of the density on a bond between two like atoms of a non-metal or metalloid to those atoms.", "The remaining notes are on the crystal's structure and ground state.", "The gap of a halide in r²SCAN is typically 25 to 35% too narrow, by our tests."], "structure": {"cell": {"a": 4.492, "c": 18.754}, "sites": [["Cs", "2a", 0, 0, 0], ["Na", "4d", 0, 0.5, 0.25], ["Cd", "4e", 0, 0, 0.3826], ["F", "2b", 0, 0, 0.5], ["F", "4e", 0, 0, 0.2646], ["F", "8g", 0, 0.5, 0.1227]], "relaxed_in": "r²SCAN", "starting_structure": "a calculated one from the Alexandria database"}, "values": {"mean_charges_e": {"Cs": 0.92, "Na": 0.9, "Cd": 1.49, "F": -0.81}, "mean_basin_volumes_Å3": {"Cs": 32.6, "Na": 7.9, "Cd": 14.1, "F": 16.0}}, "ground_state": {"method": "r²SCAN", "program": "our DFT code", "energy_above_hull_meV_per_atom": 21, "magnetic_order": "none"}, "run_times": {"this_property": ["Our DFT code, r²SCAN single point with Bader charges (12 atoms, 243 k-points): 15 s on 4 vCPUs (Intel Xeon)."]}}